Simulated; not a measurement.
{"formula": "Sr3In", "space_group": "P4/mmm", "property": "relaxed structure and formation energy", "method": {"name": "r²SCAN", "program": "dft", "known_error": "On alloys and other crystals with few anions or none in our tests, it missed measured formation enthalpies by 0.05 eV per atom and volumes by 1.5% on average. Its competing phases and elements may have used any of our builds. Put on one zero, their energies agreed within 0.13 meV per atom in nine of ten, but about one magnetic run in fifty ended in another state."}, "notes": ["A learned potential took the relaxation's first steps, and DFT finished it. No distortion of lower symmetry was looked for, except any that an order of spins or orbitals brings, so the crystal may be unstable against one.", "The hull is built from a list of measured and predicted phases of these elements, in the same method. Most of those were relaxed by a learned potential and then loosely by DFT, which in a few left the potential's cell as it was.", "The states at the Fermi level are averaged over about 0.1 eV.", "A label such as Sr1 counts that element's sites, in the structure's order.", "The formation energy is relative to fcc Sr (ferromagnetic in r²SCAN, unlike the real metal; the moments lower that metal by about 8 meV per Sr atom) and tetragonal In."], "caution": "Some of these results are doubtful; see the notes after them.", "structure": {"cell": {"a": 4.139, "c": 10.466}, "sites": [["Sr", "1a", 0, 0, 0], ["Sr", "2h", 0.5, 0.5, 0.3149], ["In", "1b", 0, 0, 0.5]], "relaxed_in": "r²SCAN", "before_relaxation": {"source": "a calculated one from the Alexandria database", "space_group": "P4/mmm", "cell": {"a": 4.146, "c": 10.3}, "sites": [["Sr", "1a", 0, 0, 0], ["Sr", "2h", 0.5, 0.5, 0.3102], ["In", "1b", 0, 0, 0.5]]}}, "values": {"formation_energy_eV_per_atom": -0.278, "energy_above_hull_meV_per_atom": 65, "cohesive_energy_eV_per_atom": 2.22, "band_gap_eV": 0.0, "states_at_fermi_level_per_eV_per_atom": 0.72, "unenhanced_sommerfeld_coefficient_mJ_per_K2_per_mol_of_atoms": 1.71, "density_g_per_cm3": 3.5, "volume_Å3_per_atom": 44.82, "magnetic_order": "ferromagnetic", "kind_of_order_is_decided_in_this_method": false, "net_moment_μB_per_formula_unit": 0.23, "dimensions_of_bonding": 3, "is_polar": false, "nearest_neighbours_Å": {"Sr–In": 3.51, "Sr–Sr": 3.88}, "neighbours": {"Sr1": "12 Sr (4 at 4.14 and 8 at 4.41 Å) [cuboctahedron]", "Sr2": "4 In at 3.51 Å and 9 Sr (1 at 3.88, 4 at 4.14 and 4 at 4.41 Å)", "In": "8 Sr at 3.51 Å [cube]"}, "lowest_mixture_of_other_formulas": [{"formula": "Sr28In11", "space_group": "Imm2", "share_of_atoms": 0.886, "formation_energy_eV_per_atom": -0.388, "structure_is_from": "the Materials Project"}, {"formula": "Sr", "share_of_atoms": 0.114}], "energy_above_that_mixture_meV_per_atom": 65}, "notes_on_the_results": {"notes": ["Another structure of this formula, one built by analogy with a form of Mg₃In, in space group P6_3/mmc, lies 27 meV per atom above the crystal.", "The magnetic order is undecided, since the lowest states are too close to rank with confidence. DFT often gives a metal weak moments that the real one lacks, so this one's may not be real."]}, "run_times": {"relaxation_and_ground_state": ["The learned potential PET-MAD, first guess at the structure, which DFT may not use (4 atoms): 9 s on 4 vCPUs (AMD EPYC).", "r²SCAN single point, 9 runs: from 6 s (4 atoms, 196 k-points, light settings) to 25 s (8 atoms, 98 k-points, spin-polarised, light settings) on 4 vCPUs (AMD EPYC), summing to 1.9 min.", "r²SCAN relaxation (4 atoms, 256 k-points, 5 steps): 15 s on 4 vCPUs (AMD EPYC).", "r²SCAN relaxation, 2 runs (4 atoms, 1,152 k-points): 12 s (4 steps) and 37 s (spin-polarised, 5 steps) on 16 vCPUs (AMD EPYC).", "r²SCAN single point with band energies (4 atoms, 1,152 k-points, bands at 126 k-points, spin-polarised): 17 s on 16 vCPUs (AMD EPYC).", "Together these used 27 vCPU-minutes."]}}